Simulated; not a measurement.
{"what": "the Hf 4f and O 1s XPS lines at a defect", "defect": "a vacancy of O", "place": "6.3 Å into the amorphous HfO₂ from interface 2, monolayer WSe₂ over amorphous HfO₂", "stack": "amorphous HfO₂ on monolayer WSe₂", "series": ["XPS lines: the O vacancy in a stack of amorphous HfO₂ on monolayer WSe₂, by its depth at interface 2, monolayer WSe₂ over amorphous HfO₂"], "model": "The clean cell has 210 atoms and is 13.2 × 11.4 Å in the plane. It repeats 6 Å of monolayer WSe₂ and 14 Å of amorphous HfO₂, with no vacuum. The periodic stack alternates unstrained monolayer WSe₂ with amorphous HfO₂, whose outermost O atoms are 12 Å apart, across van der Waals gaps. Two Se atoms have weak bonds, of 3.2 and 3.3 Å, to exposed Hf. The oxide's faces have 2.7 hydroxyl groups per nm². The oxide was melted and quenched alone, between flat walls, on the learned potential NEP89, and then annealed on the learned potential PET-MAD, while a restraint kept the film from polarising along the normal. This one was chosen from 8 that r²SCAN+rVV10 relaxed, by their energies, gaps, built-in fields and odd coordinations. r²SCAN+rVV10 aged it by keeping whichever of 126 local disturbances lowered it, and relaxed its atoms and its period. It is one model of many possible local structures.", "method": "XPS binding energies by ΔSCF in VASP 6.6.1, with plane waves to 420 eV and PAW potentials, in the screened hybrid HSE06, the meta-GGA r²SCAN and the GGA PBEsol, each self-consistent. A binding energy is the total energy with one core electron taken from one atom, less the ground state's, with the atoms held. The valence electrons relax about the hole. The hole is spherical and has no spin, and the other core electrons are frozen, so there are no multiplets, spin–orbit splittings, satellites or widths. The structures were relaxed beforehand in our DFT code's HSE06 with D3(BJ). The runs have the one k-point (¼, ¼, ¼). The electron leaves the cell, and the hole's periodic images are removed by this study's own solution of Komsa and Pasquarello's model, with the layers' calculated optical permittivities. That leaves a lone hole at its nearest interface, with the thick layer on each side going on for ever, and with any layer of under 8.5 Å between them as it is. No layer has free carriers. That model has 0.9 Å of vacuum on each side of the monolayer, which best fitted the calculated potential about holes in such stacks. The defect has the lowest form that a search found near its site, from starts that were built by rule or proposed by learned potentials. It's named as it was built, and its bonds show what it became. Only a few of the added and near atoms have a hole. Most near ones were picked for a bond to an added atom or for the largest change of their potential in our DFT code, so they aren't typical. Each charge has the spin that a search for lower electronic states found in our DFT code, and keeps it with the hole. Of the charges that stayed at the defect, those given are up to three that HSE06 has lowest as the Fermi level crosses the gap of monolayer WSe₂, with the one at its top, and the neutral one of a bare O vacancy. None under −4 was tried, and those over +4 only for some impurities and added protons. The defect's own images are removed by that model too, with static permittivities, and its cell is lined up with the clean stack at the far atoms. The PAW files are H, Hf_sv_GW, O, Se_GW and W_sv_GW. VASP's warning from BRMIX comes once, as a charged cell's run starts from neutral atoms' densities, and is harmless there. Where mixing didn't settle, a run went on by direct minimisation, and any error from FEXCP is that first try's.", "known_errors": "Against measurements, this study's HSE06 values (r²SCAN's at metals) were off on average by 0.32 eV (28.4%) in 55 shifts of atoms at interfaces or defects (with the right sign in 50 of the 51 of 0.3 eV or more), 0.33 eV (12.1%) in 16 shifts between layers (with the right sign in 16 of the 16 of 0.3 eV or more) and 0.42 eV (42% of a typical shift of 1 eV) in 38 lines counted from another element's or from a metal's Fermi level. Our marks are 25% with nine right signs in ten for each of the first two groups, and 0.5 eV for the third. By those, the first misses. Without GeO₂'s values, whose miss led us to change Ge's PAW file, the first group was 0.29 eV (26.6%) off, and the first misses. 49 more measured values have no calculated one. A measured peak's assignment to a bonding is itself often inferred, and some were measured on another shell, as Ga's and Ge's 3d. Of the shifts in the first two groups, O's 12 were 0.50 eV (32.1%) off. As a test of the frozen core, HSE06's shifts between gas molecules were set against all-electron ΔSCF in PySCF: Hf 4f was, on average over 3 shifts, 0.29 eV (21%) too large; O 1s was, on average over 15 shifts, 0.02 eV (1%) off. In r²SCAN, a cell of twice the area moved six shifts in three clean stacks by up to 0.04 eV (4% of a shift of 1 eV), and a 4 × 4 mesh of k-points by up to 0.01. A shift between two layers includes this model's interface dipole. Its error can only be judged from the band offsets, which have the functional's own error too. Over this study's defects the size checks average 0.02, 0.03 and 0.07 eV at charges 0, ±1 and ±2 (about 9, 3 and 6% of the initial-state changes), though far-reaching forms have none. At ±3 and ±4, where few have one, the correction for the defect's images averages 0.4 eV (25%). No higher charge has one, so those are the least sure. ", "notes": ["With the defect in charge +2, the defect has rebonded, and left the site at which it was built; O137 lies 2.1 Å from its own site in the clean stack; O169 lies 2.4 Å from its own site in the clean stack; O169 has moved onto the site of O179; 10 bonds beyond the defect's own atoms have formed or broken, so the changes include a rearrangement of the stack."], "conventions": "A shift is positive where the binding energy is higher, and counts from a layer's mean line in the clean stack: Hf 4f and O 1s from that of the amorphous HfO₂. A mean line is that of the layer's regular inner atoms, with their mean initial state and the mean screening of up to three of them. A shift's initial-state part is that of the core's Kohn–Sham level in the ground state, and its final-state part is the rest, which comes from how the hole is screened. Each binding energy is calculated as a difference from the same line in a gas, and put on an absolute scale by the measured O 1s at 539.9 eV in H₂O (as given in Huang, J. Chem. Theory Comput., 20, 7990, 2024). A shift uses no measured value. The valence edge of monolayer WSe₂ is the lone sheet's, at the layer's middle in the clean stack, in each functional's own bands, and a crystal's includes spin–orbit coupling. Its distance from this cell's last filled level is our DFT code's, with r²SCAN's for PBEsol. A measurement from the Fermi level is higher by that level's height over the edge. An IAO charge is an atom's charge in our DFT code's intrinsic atomic orbitals, in HSE06, without the hole. Atoms keep their numbers in the clean stack. A depth counts from the plane that divides two layers, which an interface's own atoms can lie on either side of. Interface 1 is monolayer WSe₂ under amorphous HfO₂. Interface 2 is monolayer WSe₂ over amorphous HfO₂. Added atoms follow the last. A change is an atom's binding energy with the defect, less its own in the clean stack. Places in Å count from the defect's centre, with z across the layers. In the model of the images the defect is three Gaussian charges of either sign, at that centre and 4 Å above and below it, which add up to its own and are fitted to the far atoms' levels. A size check is what a cell of twice the area, relaxed again, would add to a line's initial-state part, going by the potential at that atom in our DFT code's HSE06. The values don't include it.", "mean_lines_of_the_clean_stack": [{"line": "Hf 4f", "layer": "amorphous HfO₂", "inner_atoms": 29, "of_which_a_hole_counts_in_the_mean": 3, "shift_eV": "the zero", "Hf 4f binding energy from the valence edge of monolayer WSe₂, less that of gaseous HfF₄ from the vacuum, eV": {"HSE06": -9.31, "r²SCAN": -9.08, "PBEsol": -8.93}, "standard_deviation_of_their_initial_state_shifts_in_PBEsol_eV": 0.28, "slope_of_the_layer's_initial_state_shifts_along_z_in_PBEsol_eV_per_nm": -0.06, "part of the line that is screening by the other layers, in the continuum model, eV": 0.0}, {"line": "O 1s", "layer": "amorphous HfO₂", "inner_atoms": 68, "of_which_a_hole_counts_in_the_mean": 3, "shift_eV": "the zero", "O 1s binding energy from the valence edge of monolayer WSe₂, eV": {"HSE06": 529.74, "r²SCAN": 529.91, "PBEsol": 530.18}, "standard_deviation_of_their_initial_state_shifts_in_PBEsol_eV": 0.26, "slope_of_the_layer's_initial_state_shifts_along_z_in_PBEsol_eV_per_nm": -0.06, "part of the line that is screening by the other layers, in the continuum model, eV": 0.0}], "the_same_atoms_in_the_clean_stack": [{"atom": "Hf98", "place": "6.2 Å into the amorphous HfO₂ from interface 2", "bonds_angstrom": {"O153": 2.003, "O200": 2.008, "O151": 2.073, "O145": 2.086, "O179": 2.104, "O169": 2.127}, "iao_charge": 1.51, "Hf 4f shift, eV": {"HSE06": -0.22, "r²SCAN": -0.21, "PBEsol": -0.21}, "parts_of_PBEsol's_shift_eV": {"initial_state": -0.26, "final_state": 0.05}}, {"atom": "O137", "place": "3.0 Å into the amorphous HfO₂ from interface 2", "bonds_angstrom": {"Hf69": 2.086, "Hf76": 2.116, "Hf67": 2.358, "Hf59": 2.439}, "iao_charge": -0.82, "O 1s shift, eV": {"HSE06": -0.15, "r²SCAN": -0.15, "PBEsol": -0.13}, "parts_of_PBEsol's_shift_eV": {"initial_state": -0.13, "final_state": 0.0}}, {"atom": "O142", "place": "6.3 Å into the amorphous HfO₂ from interface 1", "bonds_angstrom": {"Hf75": 2.041, "Hf72": 2.094, "Hf53": 2.175}, "bond_angles_degrees": [100, 103, 154], "iao_charge": -0.77, "O 1s shift, eV": {"HSE06": -0.01, "r²SCAN": 0.0, "PBEsol": 0.0}, "parts_of_PBEsol's_shift_eV": {"initial_state": -0.04, "final_state": 0.04}}, {"atom": "O169", "place": "5.0 Å into the amorphous HfO₂ from interface 2", "bonds_angstrom": {"Hf98": 2.127, "Hf69": 2.248, "Hf76": 2.252, "Hf75": 2.262}, "iao_charge": -0.82, "O 1s shift, eV": {"HSE06": 0.32, "r²SCAN": 0.31, "PBEsol": 0.29}, "parts_of_PBEsol's_shift_eV": {"initial_state": 0.29, "final_state": 0.0}}], "with_the_defect": [{"charge": "+2", "net_spin_moment_mu_B": 0, "Fermi levels at which our DFT code's HSE06 has it lowest of the charges that stayed at the defect, in eV over the valence edge of monolayer WSe₂ where that layer comes nearest, in a gap of 1.75 eV": [0.0, 1.75], "place": "6.4 Å into the amorphous HfO₂ from interface 2", "new_bonds_angstrom": {"Hf64–O194": 2.53, "Hf69–O190": 2.2, "Hf84–O169": 2.17, "Hf98–O137": 2.18}, "broken_bonds_angstrom": {"Hf54–O148": 2.88, "Hf59–O137": 3.97, "Hf65–O178": 3.38, "Hf66–O177": 3.15, "Hf67–O137": 3.95, "Hf69–O169": 4.69, "Hf76–O169": 3.85, "Hf80–O194": 3.23}, "atoms_with_a_hole": [{"atom": "Hf98", "which": "2.2 Å from the defect's centre", "place": "6.0 Å into the amorphous HfO₂ from interface 2", "bonds_angstrom": {"O153": 2.013, "O200": 2.022, "O151": 2.069, "O145": 2.091, "O169": 2.135, "O137": 2.178}, "iao_charge": 1.55, "Hf 4f shift, eV": {"HSE06": 0.31, "r²SCAN": 0.3, "PBEsol": 0.29}, "parts_of_PBEsol's_shift_eV": {"initial_state": 0.27, "final_state": 0.02}, "change_eV": {"HSE06": 0.54, "r²SCAN": 0.52, "PBEsol": 0.5}, "parts_of_PBEsol's_change_eV": {"initial_state": 0.53, "final_state": -0.03}}, {"atom": "O137", "which": "3.1 Å from the defect's centre", "place": "4.6 Å into the amorphous HfO₂ from interface 2", "bonds_angstrom": {"Hf76": 2.089, "Hf98": 2.178, "Hf69": 2.186}, "bond_angles_degrees": [95, 123, 133], "iao_charge": -0.82, "O 1s shift, eV": {"HSE06": 0.72, "r²SCAN": 0.72, "PBEsol": 0.66}, "parts_of_PBEsol's_shift_eV": {"initial_state": 0.72, "final_state": -0.06}, "change_eV": {"HSE06": 0.87, "r²SCAN": 0.87, "PBEsol": 0.79}, "parts_of_PBEsol's_change_eV": {"initial_state": 0.84, "final_state": -0.05}}, {"atom": "O142", "which": "3.2 Å from the defect's centre", "place": "6.3 Å into the amorphous HfO₂ from interface 1", "bonds_angstrom": {"Hf75": 1.99, "Hf72": 2.095, "Hf53": 2.183}, "bond_angles_degrees": [100, 101, 154], "iao_charge": -0.74, "O 1s shift, eV": {"HSE06": 0.63, "r²SCAN": 0.62, "PBEsol": 0.59}, "parts_of_PBEsol's_shift_eV": {"initial_state": 0.54, "final_state": 0.05}, "change_eV": {"HSE06": 0.64, "r²SCAN": 0.62, "PBEsol": 0.59}, "parts_of_PBEsol's_change_eV": {"initial_state": 0.58, "final_state": 0.01}}, {"atom": "O169", "which": "0.2 Å from the defect's centre", "place": "6.2 Å into the amorphous HfO₂ from interface 2", "bonds_angstrom": {"Hf75": 1.985, "Hf98": 2.135, "Hf84": 2.174}, "bond_angles_degrees": [112, 118, 128], "iao_charge": -0.77, "O 1s shift, eV": {"HSE06": 0.83, "r²SCAN": 0.81, "PBEsol": 0.75}, "parts_of_PBEsol's_shift_eV": {"initial_state": 0.69, "final_state": 0.06}, "change_eV": {"HSE06": 0.51, "r²SCAN": 0.51, "PBEsol": 0.45}, "parts_of_PBEsol's_change_eV": {"initial_state": 0.4, "final_state": 0.05}}], "near_atoms_angstrom": {"O169": [0.15, 0.07, 0.17], "Hf84": [-0.89, -1.68, -0.58], "Hf75": [2.12, -0.05, 0.45], "Hf98": [-0.56, 2.08, 0.33], "O152": [-2.23, -0.29, -1.32], "O151": [0.32, 2.16, -1.55], "O157": [-0.16, -0.8, -2.56], "O127": [-0.91, -2.15, 1.46], "O148": [1.81, -1.8, 1.51], "O137": [1.06, 2.28, 1.77], "Hf58": [-1.23, 1.13, -2.62], "O153": [-2.16, 1.7, 1.48], "O142": [2.84, -1.16, -1.03], "O145": [-2.18, 2.21, -1.0], "O192": [0.86, -3.02, -0.92], "O133": [3.1, 1.41, -0.54], "O191": [-0.48, 0.6, 3.36]}, "PBEsol's initial-state changes of the near atoms' lines, with no hole, eV": {"O169 1s": 0.4, "Hf84 4f": 0.5, "Hf75 4f": 0.4, "Hf98 4f": 0.53, "O152 1s": 0.4, "O151 1s": 0.25, "O157 1s": 0.15, "O127 1s": 0.29, "O148 1s": 0.43, "O137 1s": 0.84, "Hf58 4f": 0.19, "O153 1s": 0.23, "O142 1s": 0.58, "O145 1s": 0.34, "O192 1s": 0.37, "O133 1s": 0.45, "O191 1s": 0.44}}, {"charge": "0", "net_spin_moment_mu_B": 0, "Fermi levels at which our DFT code's HSE06 has it lowest of the charges that stayed at the defect, in eV over the valence edge of monolayer WSe₂ where that layer comes nearest, in a gap of 1.75 eV": "none", "place": "6.4 Å into the amorphous HfO₂ from interface 2", "broken_bonds_angstrom": {"Hf54–O148": 2.84, "Hf65–O178": 2.94}, "atoms_with_a_hole": [{"atom": "Hf98", "which": "2.0 Å from the defect's centre", "place": "6.2 Å into the amorphous HfO₂ from interface 2", "bonds_angstrom": {"O153": 2.005, "O200": 2.023, "O151": 2.07, "O145": 2.083, "O169": 2.107}, "iao_charge": 1.31, "Hf 4f shift, eV": {"HSE06": -0.64, "r²SCAN": -0.64, "PBEsol": -0.56}, "parts_of_PBEsol's_shift_eV": {"initial_state": -0.26, "final_state": -0.3}, "change_eV": {"HSE06": -0.42, "r²SCAN": -0.43, "PBEsol": -0.35}, "parts_of_PBEsol's_change_eV": {"initial_state": 0.0, "final_state": -0.35}, "size_check_eV": -0.04}, {"atom": "O137", "which": "5.1 Å from the defect's centre", "place": "3.0 Å into the amorphous HfO₂ from interface 2", "bonds_angstrom": {"Hf69": 2.074, "Hf76": 2.105, "Hf67": 2.391, "Hf59": 2.44}, "iao_charge": -0.81, "O 1s shift, eV": {"HSE06": -0.17, "r²SCAN": -0.17, "PBEsol": -0.17}, "parts_of_PBEsol's_shift_eV": {"initial_state": -0.14, "final_state": -0.03}, "change_eV": {"HSE06": -0.02, "r²SCAN": -0.03, "PBEsol": -0.03}, "parts_of_PBEsol's_change_eV": {"initial_state": -0.01, "final_state": -0.02}, "size_check_eV": -0.01}, {"atom": "O142", "which": "3.1 Å from the defect's centre", "place": "6.1 Å into the amorphous HfO₂ from interface 1", "bonds_angstrom": {"Hf75": 2.042, "Hf72": 2.069, "Hf53": 2.158}, "bond_angles_degrees": [101, 104, 155], "iao_charge": -0.75, "O 1s shift, eV": {"HSE06": -0.05, "r²SCAN": -0.05, "PBEsol": -0.03}, "parts_of_PBEsol's_shift_eV": {"initial_state": -0.04, "final_state": 0.01}, "change_eV": {"HSE06": -0.05, "r²SCAN": -0.04, "PBEsol": -0.03}, "parts_of_PBEsol's_change_eV": {"initial_state": 0.0, "final_state": -0.03}, "size_check_eV": 0.0}, {"atom": "O169", "which": "2.6 Å from the defect's centre", "place": "5.0 Å into the amorphous HfO₂ from interface 2", "bonds_angstrom": {"Hf98": 2.107, "Hf76": 2.241, "Hf75": 2.25, "Hf69": 2.272}, "iao_charge": -0.8, "O 1s shift, eV": {"HSE06": 0.25, "r²SCAN": 0.25, "PBEsol": 0.25}, "parts_of_PBEsol's_shift_eV": {"initial_state": 0.37, "final_state": -0.12}, "change_eV": {"HSE06": -0.06, "r²SCAN": -0.06, "PBEsol": -0.04}, "parts_of_PBEsol's_change_eV": {"initial_state": 0.08, "final_state": -0.12}, "size_check_eV": -0.01}], "near_atoms_angstrom": {"Hf75": [1.95, 0.12, 0.42], "Hf84": [-0.87, -1.7, -0.63], "Hf98": [-0.71, 1.91, 0.17], "O169": [1.03, 1.95, 1.36], "O151": [0.34, 2.02, -1.62], "O152": [-2.23, -0.29, -1.37], "O127": [-0.9, -2.2, 1.34], "O157": [-0.2, -0.8, -2.68], "O148": [1.82, -1.66, 1.37], "O142": [2.65, -0.98, -1.15], "O153": [-2.33, 1.56, 1.29], "Hf58": [-1.24, 1.07, -2.74], "O191": [-0.46, 0.63, 3.15], "O192": [0.83, -3.04, -0.89], "O145": [-2.18, 2.23, -1.27], "Hf54": [-0.32, -1.46, 3.22], "O133": [3.21, 1.44, -0.47], "O137": [1.59, 3.56, 3.32]}, "PBEsol's initial-state changes of the near atoms' lines, with no hole, eV": {"Hf75 4f": -0.16, "Hf84 4f": 0.03, "Hf98 4f": 0.0, "O169 1s": 0.08, "O151 1s": 0.12, "O152 1s": 0.19, "O127 1s": 0.09, "O157 1s": 0.05, "O148 1s": 0.0, "O142 1s": 0.0, "O153 1s": 0.05, "Hf58 4f": -0.04, "O191 1s": 0.01, "O192 1s": -0.04, "O145 1s": -0.1, "Hf54 4f": -0.03, "O133 1s": -0.05}}], "agreement_of_the_functionals_on_the_changes": {"margin": 0.1, "all methods": {"on_each_atom's_sign": {"agree": 5, "disagree": 0, "too_close_to_tell": 3}, "on_each_pair's_order": {"agree": 23, "disagree": 0, "too_close_to_tell": 5}}, "r²SCAN against HSE06": {"on_each_atom's_sign": {"agree": 5, "disagree": 0, "too_close_to_tell": 3}, "on_each_pair's_order": {"agree": 23, "disagree": 0, "too_close_to_tell": 5}, "mean_difference": -0.00625, "mean_absolute_difference_as_percent_of_the_mean_size": 2.3, "mean_absolute_difference_in_changes_between_atoms_as_percent_of_their_mean_size": 2.4}, "PBEsol against HSE06": {"on_each_atom's_sign": {"agree": 5, "disagree": 0, "too_close_to_tell": 3}, "on_each_pair's_order": {"agree": 23, "disagree": 0, "too_close_to_tell": 5}, "mean_difference": -0.0163, "mean_absolute_difference_as_percent_of_the_mean_size": 11.3, "mean_absolute_difference_in_changes_between_atoms_as_percent_of_their_mean_size": 11.4}}, "median minutes for one hole on 32 CPUs, with each functional starting from the last one's orbitals": {"PBEsol": 5.4, "r²SCAN": 6.0, "HSE06": 32.3}, "run_times": ["single points of the ground state in VASP, in PBEsol, then r²SCAN, then HSE06, 3 runs (209 to 210 atoms): 2,758 to 4,262 s each on 32 vCPUs (AMD EPYC, Intel Xeon).", "single points with a core hole in VASP, in PBEsol, then r²SCAN, then HSE06, 18 runs (209 to 210 atoms): 1,875 to 4,719 s each on 32 vCPUs (AMD EPYC, Intel Xeon)."]}